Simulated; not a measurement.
{"formula": "ScMnSi", "space_group": "P-62m", "property": "surface energy and work function", "of": {"face": "(1 0 -1 0)", "terminations": ["Sc, with Si at 0.48 Å and Mn at 1.01 Å beneath it as cut", "Sc, with Si at 0.51 Å and Mn at 1.06 Å beneath it as cut"]}, "method": {"name": "r²SCAN on a slab", "program": "dft", "known_error": "In our r²SCAN tests on four faces of Fe and Ni, work functions were 0.25 to 1.0 eV too low, and Fe's mean surface energy matched measurement; other magnets' are untested."}, "notes": ["The slab was started in the crystal's magnetic order, and no other was tried at the face.", "The surface stress is rough: in our test on one face of a metal, it went from 0.8 to 1.9 N/m with the mesh and the thickness.", "The moments are sizes, for each element's outermost atoms, however deep those lie. Each is within a sphere whose radius is about 0.4 of its atom's shortest bond, so a change in that bond at the face changes the value by that alone.", "The cut breaks 15.4 Sc–Mn (2.96 to 2.99 Å), 15.4 Sc–Sc (3.39 to 3.44 Å), 15.4 Sc–Si (2.77 to 2.79 Å) and 7.7 Mn–Si (2.54 to 2.56 Å) bonds per nm², for the two new faces together.", "The slab's two sides differ, so its energy and stress are their means, and any pair of numbers is in the order of the terminations.", "The slab is bare and stoichiometric. A learned potential (PET-OMat) chose its cut and starting positions, from which r²SCAN relaxed it, with its middle held. A reconstruction may have been missed, and no other thickness was tried.", "The remaining notes are on the crystal's structure and ground state.", "A real form can lie above another if it is made at high pressure or temperature. DFT can also misrank two forms, as r²SCAN puts rutile above anatase, and hcp Co above bcc.", "r²SCAN can give a metal moments that are too large, or that the real one lacks, and can choose the wrong order.", "r²SCAN's large moments on Mn made several metals' volumes over 5% too large in our tests."], "caution": "The crystal's structure or ground state is in some doubt; see the notes after the results.", "values": {"mean_surface_energy_J_per_m2": 1.83, "work_function_eV": [3.43, 3.12], "mean_tensile_surface_stress_averaged_over_directions_N_per_m": 0.6, "outer_atoms_move_out_from_slab_middle_A": [{"Sc": -0.06}, {"Sc": -0.1}], "moment_within_spheres_of_topmost_atoms_μB": [{"Mn": 3.91}, {"Mn": 3.95}], "their_moment_within_spheres_in_the_crystal_μB": [{"Mn": 3.31}, {"Mn": 3.38}]}, "structure": {"cell": {"a": 6.592, "c": 3.935}, "sites": [["Sc", "3f", 0.4218, 0, 0], ["Mn", "3g", 0.7607, 0, 0.5], ["Si", "1a", 0, 0, 0], ["Si", "2d", "1/3", "2/3", 0.5]], "relaxed_in": "r²SCAN", "starting_structure": "a calculated one from the Materials Project", "slab": {"atoms": 18, "thickness_A": 11.4, "surface_cell": {"a": 3.94, "b": 6.61, "gamma": 90.0}}}, "ground_state": {"method": "r²SCAN", "program": "dft", "energy_above_hull_meV_per_atom": 8, "magnetic_order": "antiferromagnetic"}, "notes_on_the_results": {"notes": ["The remaining notes are on the crystal's structure and ground state.", "The crystal lies 8 meV per atom above another structure of this formula, one built by analogy with a form of ScFeSi, in space group Pnma.", "A non-collinear magnetic order, of which none was calculated, is likely to be lower.", "In its magnetic order, a distortion strains the crystal by up to 0.3% and shifts atoms by up to 0.02 Å, which is averaged out in the structure that is given."]}, "run_times": {"this_property": ["The learned potential PET-OMat, first guess at the structure, which DFT may not use (18 atoms): 10 s on 4 vCPUs (Intel Xeon).", "The learned potential PET-OMat, screening and relaxations of candidate slabs, 5 runs: from 26 s (at most 96 atoms, 1 face) to 3.8 min (at most 96 atoms, 9 faces) on 16 vCPUs (AMD EPYC), summing to 9.0 min.", "r²SCAN relaxation in a fixed cell, 3 runs (spin-polarised, cell with vacuum): from 82 s (18 atoms, 60 k-points, 5 steps) to 4.4 min (36 atoms, 40 k-points, 6 steps) on 16 vCPUs (AMD EPYC), summing to 9.7 min.", "r²SCAN single point, 6 runs (spin-polarised): from 59 s (18 atoms, 126 k-points, cell with vacuum) to 3.7 min (54 atoms, 45 k-points, cell with vacuum) on 16 vCPUs (AMD EPYC), summing to 12 min.", "Together these used 8.2 vCPU-hours.", "These runs were for 3 cuts of its faces together."]}}